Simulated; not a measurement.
{"formula": "Li8Nb2O9", "space_group": "P-1", "property": "point defect", "of": {"defect": "O vacancy", "site": ["O", "2i", 0.4217, 0.364, 0.0563]}, "method": {"name": "HSE06 supercell at one k-point, with the atoms held where r²SCAN left them after a search in PBEsol, and corrected for its size", "program": "VASP 6.6.1, with our DFT code for the band gap and the permittivities, and pydefect 0.10.1 for the correction", "known_error": "Seven anion vacancies' levels were 0.5 eV from measured ones on average."}, "notes": ["In such a compound of Nb, HSE06's gap may be too wide as well as too narrow, and the levels' depths err with it.", "The remaining notes are on the crystal's structure and ground state.", "In a wide-gap oxide of Ti, V, Nb, Ta, Mo or W, the gap in r²SCAN is typically 0 to 15% below the measured edge of absorption, by our tests."], "caution": "Some of these results are doubtful; see the notes after them.", "values": {"host_band_gap_eV": 4.94, "stable_charges": [2, 1, 0], "further_charges_may_be_stable": true, "transition_levels": [{"charges": "+2/+1", "above_valence_band_eV": 3.82, "below_conduction_band_eV": 1.12}, {"charges": "+1/0", "above_valence_band_eV": 4.25, "below_conduction_band_eV": 0.69}]}, "structure": {"cell": {"a": 5.845, "b": 8.763, "c": 15.144, "alpha": 87.15, "beta": 79.16, "gamma": 70.65}, "sites": [["Li", "2i", 0.0216, 0.1257, 0.0429], ["Li", "2i", 0.0672, 0.6216, 0.462], ["Li", "2i", 0.0913, 0.8776, 0.7368], ["Li", "2i", 0.0957, 0.4083, 0.1429], ["Li", "2i", 0.1705, 0.6239, 0.2383], ["Li", "2i", 0.1751, 0.8702, 0.5372], ["Li", "2i", 0.2056, 0.3732, 0.9605], ["Li", "2i", 0.2445, 0.909, 0.3459], ["Li", "2i", 0.2856, 0.6274, 0.0498], ["Li", "2i", 0.2897, 0.3758, 0.7625], ["Li", "2i", 0.3297, 0.1289, 0.4456], ["Li", "2i", 0.3684, 0.8394, 0.1599], ["Li", "2i", 0.416, 0.3789, 0.5235], ["Li", "2i", 0.4395, 0.8771, 0.9781], ["Li", "2i", 0.4496, 0.1246, 0.261], ["Li", "2i", 0.4741, 0.6589, 0.6483], ["Nb", "2i", 0.0065, 0.3735, 0.3498], ["Nb", "2i", 0.1413, 0.1245, 0.8565], ["Nb", "2i", 0.2426, 0.1274, 0.6385], ["Nb", "2i", 0.3924, 0.6237, 0.8553], ["O", "2i", 0.0229, 0.3555, 0.8567], ["O", "2i", 0.0367, 0.1369, 0.5546], ["O", "2i", 0.0422, 0.8739, 0.2523], ["O", "2i", 0.1005, 0.6342, 0.9404], ["O", "2i", 0.1034, 0.3764, 0.6574], ["O", "2i", 0.1302, 0.1431, 0.3436], ["O", "2i", 0.1462, 0.8877, 0.0629], ["O", "2i", 0.193, 0.6235, 0.7494], ["O", "2i", 0.2053, 0.3842, 0.4365], ["O", "2i", 0.2638, 0.8731, 0.8429], ["O", "2i", 0.2775, 0.6142, 0.5593], ["O", "2i", 0.3094, 0.3725, 0.2471], ["O", "2i", 0.3401, 0.113, 0.9437], ["O", "2i", 0.359, 0.8961, 0.643], ["O", "2i", 0.4217, 0.364, 0.0563], ["O", "2i", 0.4238, 0.1251, 0.7506], ["O", "2i", 0.4747, 0.8575, 0.441], ["O", "2i", 0.4882, 0.6059, 0.1558]], "relaxed_in": "r²SCAN", "starting_structure": "a calculated one from the Materials Project"}, "ground_state": {"method": "r²SCAN", "program": "our DFT code", "energy_above_hull_meV_per_atom": 0, "magnetic_order": "none"}, "notes_on_the_results": {"notes": ["Charges from +2 to 0 were calculated, in a supercell of 152 atoms whose images lie 8.8 Å apart. There, at one mean-value k-point, away from Γ, VASP relaxed eight defect structures with PBEsol, and then, with r²SCAN, the best at each charge that the defect held. A relaxation stops, often at its first step in the second functional, once it is predicted to gain under 4 meV more in the first or 8 meV in the second, and that gain is counted. One that runs out of steps may have up to 50 meV left. The size correction (after Kumagai and Oba) uses a static permittivity of 18 to 21 by axis. Of three sites it is on the one that is lowest at a charge of +2, by 0.07 and 0.26 eV in PBEsol. Its other charges were started only there, and on another site its levels may differ. Of the 18 sites that O has, only three were calculated.", "VASP then ran HSE06 on three of the defect's structures and on the perfect cell, with the atoms held. Those are the states that were stable in r²SCAN or might become so, and the hybrid hasn't tested any other charge. The valence-band top is the perfect cell's highest level, moved by r²SCAN's step from its k-point to the true top, and the gap of 4.9 eV is HSE06's by our DFT code.", "As the Fermi level rises through the gap, the defect's charge goes from +2 to +1, then 0. (+2/+1) lies 3.82 eV above the valence-band top and 1.12 eV below the conduction-band bottom. (+1/0) lies 4.25 eV above the valence-band top and 0.69 eV below the conduction-band bottom. No negative state was found to be stable in the gap.", "Counting from the valence-band top, the study from r²SCAN's energies, in the same gap, has (+2/+1) at 3.73 eV; (+1/0) at 4.29 eV.", "At a charge of +2, its nearest Nb (at first 1.90 Å away) moves about 0.3 Å outwards, and its 5 nearest Li (at first 2.03 to 2.18 Å away) move about 0.25 Å outwards. At a charge of +1, with one unpaired electron and 61% of the atoms' spin on one Nb, its nearest Nb (at first 1.90 Å away) moves about 0.15 Å outwards, and its 5 nearest Li (at first 2.03 to 2.18 Å away) move about 0.15 Å outwards. At a charge of 0, its nearest Nb (at first 1.90 Å away) moves about 0.15 Å outwards, and its 5 nearest Li (at first 2.03 to 2.18 Å away) move about 0.1 Å outwards.", "At a charge of +1, HSE06 leaves a force of 1.0 eV/Å, net of any in the perfect cell, on an atom, so that state might gain up to some tenths of an eV by relaxing.", "No run was made at a negative charge, since the search stops where PBEsol shows no level of the defect's own for more electrons, so such a state isn't ruled out."]}, "run_times": {"this_property": ["Our DFT code, r²SCAN single point (76 atoms, 16 k-points): 25 s on 4 vCPUs (Intel Xeon 6975P-C).", "Our DFT code, HSE06 single point with band energies (76 atoms, 12 k-points, bands at 3 k-points): 5.0 min on 32 vCPUs (Intel Xeon).", "Our DFT code, r²SCAN single point with band energies (76 atoms, 30 k-points, bands at 4 k-points): 11 s on 16 vCPUs (AMD EPYC).", "Our DFT code, r²SCAN DFPT Γ-point phonons, permittivity and Born charges with their ground state (76 atoms, 16 k-points, further k-points of its own for the field's response): 13 s on one H100 GPU.", "pydefect, finite-size charge corrections, 10 runs: 2 to 4 s each on 4 vCPUs, summing to 25 s.", "Its runs, timed or not, include those on the perfect crystal, and the semilocal search for the defect's structures."]}}